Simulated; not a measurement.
{"formula": "CuGaAl4", "space_group": "C2/m", "property": "orbital make-up of the electronic states", "method": {"name": "r²SCAN, with Löwdin's projections of the states", "program": "our DFT code", "known_error": "In our tests on 61 crystals, our DFT code and VASP agreed within 0.05 eV on a centre and 1 point on a share nine times in ten, but another choice of orbitals often changes a share by 10 to 60% of itself, and typically moves a centre by 0.1 eV, or by 0.3 for an early metal's d and 0.7 for a metal's p."}, "notes": ["Our DFT code projects the states on free atoms' orbitals, made orthogonal by Löwdin's method, and our own script averages over energy, so counts and shares are approximate.", "A shell's centre is the mean energy of the middle 80% of its filled states, over all its element's atoms, and its marks are the means around their 10% and 90% points. Its count includes its share of the bonds, so a formally empty shell has one too.", "Energies are from the Fermi level, and states are counted down to −12 eV, or −17 for Ga 4s, Ga 4p and Al 3p. A shell may have gaps between its marks, so its centre is a mean and needn't be a level. Weight in a distant band can pull a mark far out, and the centre too.", "Densities of states are of both spins, and are converged to about 5%, except beside narrow peaks and in dips. Those at the Fermi level are averaged over about 0.1 eV, so beside a steep edge they take in its tail.", "The rest of the states lies in shells that aren't named, such as most elements' outer s, or in no orbital, as between the atoms. Most metals' empty p shells aren't projected on, so their neighbours' counts and shares take in part of that weight."], "structure": {"cell": {"a": 14.17, "b": 2.859, "c": 4.77, "beta": 109.32}, "sites": [["Cu", "2a", 0, 0, 0], ["Ga", "2d", 0, 0.5, 0.5], ["Al", "4i", 0.1657, 0, 0.8373], ["Al", "4i", 0.3384, 0, 0.6729]], "relaxed_in": "r²SCAN", "starting_structure": "a calculated one from the Alexandria database"}, "values": {"filled_shells": {"Cu 3d": {"electrons_per_atom": 9.7, "centre_eV": -3.69, "lower_mark_eV": -4.6, "upper_mark_eV": -2.6}, "Ga 4s": {"electrons_per_atom": 1.2, "centre_eV": -6.15, "lower_mark_eV": -10.7, "upper_mark_eV": -1.0}, "Ga 4p": {"electrons_per_atom": 2.3, "centre_eV": -4.51, "lower_mark_eV": -9.0, "upper_mark_eV": -0.9}, "Al 3p": {"electrons_per_atom": 2.1, "centre_eV": -4.66, "lower_mark_eV": -9.3, "upper_mark_eV": -0.9}}, "states_at_the_fermi_level_per_eV_per_atom": 0.33, "mean_states_per_eV_per_atom_in_ranges_from_the_fermi_level": {"−1.5 to 0 eV": 0.31, "−0.3 to 0 eV": 0.32, "0 to 0.3 eV": 0.35, "0 to 1.5 eV": 0.36}, "shares_at_the_fermi_level_percent": {"Al 3p": 46, "Ga 4p": 12, "Ga 4s": 6, "Cu 3d": 5, "the rest": 30}, "states_at_the_fermi_level_per_eV_per_atom_of_its_element": {"Cu 3d": 0.1, "Ga 4s": 0.13, "Ga 4p": 0.24, "Al 3p": 0.23}}, "ground_state": {"method": "r²SCAN", "program": "our DFT code", "energy_above_hull_meV_per_atom": 112, "magnetic_order": "none"}, "notes_on_the_results": {"notes": ["Within 1.5 eV of the Fermi level the density of states, per eV and atom and averaged over about 0.1 eV, is highest (0.39) at +1.10 eV. Within 1.5 eV of the Fermi level it is lowest (0.29) at −1.20 eV."]}, "run_times": {"this_property": ["Our DFT code, r²SCAN single point with density of states (6 atoms, 1,352 k-points, 7,935-point k-mesh for the density of states): 15 s on 16 vCPUs (AMD EPYC)."]}}